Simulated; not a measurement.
{"formula": "Cu2MgSnSe4", "space_group": "I-4", "property": "Seebeck coefficient against doping and temperature", "of": {"carriers": "holes"}, "method": {"name": "Boltzmann equation at a constant relaxation time, on r²SCAN's bands with spin–orbit coupling", "program": "The DFT code and BoltzTraP2 26.3.1", "known_error": "In our tests on 18 doped crystals with gaps under 1 eV in r²SCAN, it missed 76 measured coefficients by 24 μV/K in the median, and nine in ten by under 100."}, "notes": ["BoltzTraP2 interpolated the bands from 216 k-points that symmetry leaves distinct, and misses further points near the edges by about 2 meV.", "The undoped values hang on the gap, and the coefficient above all on the assumption that electrons and holes have the same relaxation time. At 300 K they hold only for a perfect crystal, since a real one's defects can outnumber so few carriers.", "Each mass is that of one parabolic band with as many holes and the same conductivity or Seebeck coefficient. Those are of the holes alone, and count the undoped crystal's own among them.", "The values without an axis are for grains of all orientations side by side.", "While one sign of carrier conducts, the coefficient depends on how the relaxation time changes with energy, and not on its length. The second set of values has scattering in proportion to the density of states, which in doped crystals missed measurements by more, nearly always falling short, and sometimes had the wrong sign.", "Doping only moves the Fermi level in the static crystal's bands, which is crude at 10²¹ per cm³. Phonon drag and polarons are left out, and whether the crystal can be so doped or so heated isn't calculated.", "The remaining notes are on the crystal's structure and ground state.", "r²SCAN puts Cu's and Ag's filled d levels too high, so such a compound's gap is typically 0.6 to 1.1 eV too narrow, and can close."], "caution": "Some of these results are doubtful; see the notes after them.", "values": {"net_doping_per_cm3": [1e+18, 1e+19, 1e+20, 1e+21], "seebeck_coefficient_microvolt_per_K": {"300 K": [529, 359, 190, 79], "600 K": [-118, 315, 298, 137], "900 K": [-118, -26, 312, 175]}, "seebeck_coefficient_with_scattering_by_density_of_states_microvolt_per_K": {"300 K": [-199, 236, 102, 38], "600 K": [-180, -270, 47, 69], "900 K": [-106, -134, -198, 63]}, "seebeck_coefficient_by_axis_microvolt_per_K": {"a": {"300 K": [531, 361, 191, 80], "600 K": [-126, 310, 298, 136], "900 K": [-133, -44, 308, 173]}, "c": {"300 K": [527, 356, 188, 77], "600 K": [-101, 326, 296, 138], "900 K": [-82, 14, 320, 180]}}, "conductivity_over_relaxation_time_1e18_per_ohm_m_s": {"300 K": [0.029, 0.28, 2.7, 25], "600 K": [0.31, 0.33, 2.5, 23], "900 K": [1.3, 1.1, 2.4, 21]}, "conductivity_over_relaxation_time_by_axis_1e18_per_ohm_m_s": {"a": {"300 K": [0.028, 0.27, 2.6, 25], "600 K": [0.32, 0.32, 2.5, 23], "900 K": [1.4, 1.2, 2.4, 21]}, "c": {"300 K": [0.031, 0.3, 2.8, 25], "600 K": [0.3, 0.33, 2.6, 24], "900 K": [1.2, 1.1, 2.5, 22]}}, "undoped_seebeck_coefficient_microvolt_per_K": {"300 K": -323, "600 K": -161, "900 K": -126}, "undoped_seebeck_coefficient_with_scattering_by_density_of_states_microvolt_per_K": {"300 K": -353, "600 K": -159, "900 K": -103}, "undoped_seebeck_coefficient_by_axis_microvolt_per_K": {"a": {"300 K": -329, "600 K": -167, "900 K": -141}, "c": {"300 K": -312, "600 K": -147, "900 K": -91}}, "undoped_conductivity_over_relaxation_time_1e18_per_ohm_m_s": {"300 K": 0.014, "600 K": 0.38, "900 K": 1.4}, "undoped_conductivity_over_relaxation_time_by_axis_1e18_per_ohm_m_s": {"a": {"300 K": 0.015, "600 K": 0.38, "900 K": 1.4}, "c": {"300 K": 0.014, "600 K": 0.36, "900 K": 1.2}}, "undoped_carriers_of_each_sign_per_cm3": {"300 K": 4.1e+16, "600 K": 1.6e+18, "900 K": 9.5e+18}, "fermi_level_below_the_valence_band_top_eV": {"300 K": [-0.09, -0.03, 0.05, 0.18], "600 K": [-0.22, -0.14, -0.01, 0.16], "900 K": [-0.28, -0.24, -0.09, 0.12]}, "conductivity_mass_in_electron_masses": {"300 K": [0.99, 1.0, 1.1, 1.1], "600 K": [1.1, 1.1, 1.1, 1.2], "900 K": [1.2, 1.2, 1.2, 1.3]}, "seebeck_mass_in_electron_masses": {"300 K": [1.6, 1.6, 1.9, 2.7], "600 K": [2.3, 2.3, 2.4, 2.7], "900 K": [2.5, 2.5, 2.5, 2.6]}, "highest_power_factor_over_relaxation_time_1e10_W_per_m_K2_s": {"300 K": 16, "600 K": 44, "900 K": 64}, "doping_at_that_power_factor_per_cm3": {"300 K": 8e+20, "600 K": 1e+21, "900 K": 1e+21}, "seebeck_coefficient_at_that_power_factor_microvolt_per_K": {"300 K": 91, "600 K": 137, "900 K": 175}, "with_a_coefficient_of_at_least_100_microvolt_per_K": {"highest_power_factor_over_relaxation_time_1e10_W_per_m_K2_s": {"300 K": 16}, "doping_at_that_power_factor_per_cm3": {"300 K": 6e+20}, "seebeck_coefficient_at_that_power_factor_microvolt_per_K": {"300 K": 101}}, "gap_of_these_bands_eV": 0.24}, "structure": {"cell": {"a": 5.754, "c": 11.597}, "sites": [["Cu", "2a", 0, 0, 0], ["Cu", "2c", 0, 0.5, 0.25], ["Mg", "2b", 0, 0, 0.5], ["Sn", "2d", 0, 0.5, 0.75], ["Se", "8g", 0.2267, 0.25, 0.1239]], "relaxed_in": "r²SCAN", "starting_structure": "a calculated one from the Open Quantum Materials Database"}, "ground_state": {"method": "r²SCAN", "program": "dft", "energy_above_hull_meV_per_atom": 21, "magnetic_order": "none"}, "notes_on_the_results": {"notes": ["The undoped crystal's own electrons and holes change the coefficient by 10 μV/K or more up to 10¹⁸ per cm³ at 300 K, up to 10¹⁹ at 600 K and up to 10²⁰ at 900 K, and the second set's often at heavier doping and lower temperature too. Those values, of which some even have their sign reversed, hang on the gap, and on giving electrons and holes the same relaxation time. r²SCAN usually makes a gap too narrow. HSE06 gives these bands a gap of 0.93 eV.", "The bands have a gap of 0.24 eV, against a gap of 0.27 eV without spin–orbit coupling.", "Within 0.3 eV of their top, the valence bands have maxima at Γ (one valley), at Γ (one valley, 0.02 eV lower) and at Γ (one valley, 0.14 eV lower).", "The highest power factor is sought among the dopings of 10¹⁷ to 10²¹ per cm³ that give the coefficient the carriers' own sign, and leave the Fermi level within 0.5 eV of the gap. At 600 and 900 K it is still rising at one of those limits. At 300 K its coefficient is under 100 μV/K in size, so the carriers' own conduction of heat would leave a poor thermoelectric."]}, "run_times": {"this_property": ["r²SCAN+SOC single point with band energies, 4 runs (8 atoms, 5×5×5 k-mesh): from 16 s (bands at 15 k-points) to 58 s (bands at 125 k-points) on 16 vCPUs (AMD EPYC), summing to 2.4 min.", "BoltzTraP2, band interpolation and Boltzmann transport (8 atoms, 12 bands, 216 irreducible k-points): 12 s on 4 vCPUs (AMD EPYC).", "BoltzTraP2, band interpolation and search for valleys (8 atoms, 12 bands, 216 irreducible k-points): 10 s on 4 vCPUs (AMD EPYC).", "Together these used 39 vCPU-minutes."]}}